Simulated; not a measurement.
{"series": "Guests making the same hops into vacancies of amorphous Pd₈₀Si₂₀, in which only the guest changes", "guest": "Hf", "host": "amorphous Pd₈₀Si₂₀", "what": "One Hf atom on a site of Pd, hopping into a vacancy of that site's element beside it. A real glass needn't diffuse by vacancies, which can close up, above all when it's warm.", "method": "Plane-wave PAW DFT in our DFT code, in neutral cells at the host's own lattice, with a Gaussian smearing of 0.1 eV and no vibrational terms. r²SCAN relaxed the atoms to about 0.025 eV/Å, and ran climbing-image elastic bands to 0.06, at the one k-point (¼, ¼, ¼) and without the program's default test that a top has only one unstable direction. Its energies are single points with a search for lower electronic states, on a shifted 2×2×2 mesh, with a smooth cutoff centred on 510 eV, and are extrapolated to no smearing. PBEsol and RPBE have the same structures, scaled to the host's volume in that functional, with no relaxation or search of their own, so a very low barrier can come out negative. They start from r²SCAN's state, or for a foreign guest from V to Ni afresh, with a moment on it.", "search": "The learned potential PET-MAD-S 1.6 tried 24 random vacancies, each with up to three of its nearest like atoms. 17 stayed open at both ends of a hop with a barrier, and each took its easiest such hop. r²SCAN ran 12 of them for the host's own atom, and these are among those that it confirmed. So they aren't a fair sample of all its sites, and probably favour that atom over a guest. A guest starts from that atom's band. The potential also relaxed three bowed paths for it, and r²SCAN ran the lowest that went another way, if that was about as low. Other neighbours' hops, and the vacancy's way back round the guest, weren't tried.", "definitions": "The substitution energy is that of exchanging a host atom for the guest, with both elements as reservoirs. It and the binding count from any lower state to which the host relaxed once its atom was put back (host_settled_by_eV). A vacancy's formation energy is against its own element too. The binding is positive where the guest makes the vacancy cheaper to form. The barrier is the path's top over its start. The activation over the host's own atom is the guest's barrier, less that atom's on the same hop and less the binding. An element's reference is its crystal, relaxed in each functional: hexagonal close-packed Hf; face-centred cubic Pd (μB an atom: 0.4 in r²SCAN, 0.2 in PBEsol, 0.4 in RPBE, though the real metal is no magnet). A rate is (kT/h) exp(−barrier/kT), with that prefactor assumed, for a guest that is already at the start. It ignores the hop back, and so is no rate of diffusion. Neighbours lie within 0.45 Å of the sum of the two covalent radii. Charges and volumes are Bader's, and are null where the program warned of unstable basins at or beside the guest, and for Be, whose charges proved erratic. Moments are Hirshfeld's, and in a host that is otherwise no magnet a small one on the cell alone may be an artefact. atoms_near lists those within 3.6 Å of the guest, by their x, y and z from it in Å. band is at the one k-point, and gives each image's distance of the guest from its start in Å, and its energy in eV. Of the other bands, an unfinished one was usually stopped as too high, so its top is no saddle, and one to no well ends under 0.05 eV below its top. band's_warnings are the program's own codes. estimated_change_at_a_relaxed_volume_eV comes from the pressures and the bulk modulus, and isn't included in any value.", "lab_check": "This missed its check. In 16 cases in Pd–Cu–Si and Fe–Ni–B glasses, changes between guests in the main method's mean activation over the host's own atom were set against those in measured activation energies of diffusion (as tabulated by Faupel et al., Rev. Mod. Phys., 2003). They were off by a mean of 0.92 eV, or 105% of their measured size, and 20 of the 45 over 0.3 eV had the right sign. No barrier, binding, substitution energy or vacancy's energy was checked by itself.", "known_errors": "Sites differ, and one guest's barriers in one host scatter by a median 60% of their mean. A missed path leaves a barrier too high. Twice as many bowed paths from another seed moved 48 barriers by a mean of 0.000 eV (0.0% of their mean size). Going from the one k-point to the mesh moved 1309 barriers of voids and vacancies by a mean of 0.05 eV (5% of their mean size), and a 3×3×3 mesh then moved 16 voids' barriers by a mean of 0.02 eV (1% of their mean size). VASP's r²SCAN, on the same structures, differed from 23 barriers by a mean of 0.005 eV (0.5% of their mean size). The test of a top's order left 13 voids' barriers unchanged, 12 of them in metallic glasses. Three more, in trial cells of nitrides, gave no comparison, as the repeat found a lower start. No larger cell was tried.", "the_host": {"cells": "3 periodic cells with no surface, chosen from four or five for a low energy and no strong Bragg peak, though so small a cell can be partly ordered or demixed. Learned potentials quenched them from the melt (NEP89, under 1 GPa, at about 2 and 8 K/ps). The learned PET-MAD-S 1.6 annealed each briefly and kept whichever of 490 or more local disturbances, swaps of unlike atoms among them, lowered it, and r²SCAN relaxed it to about zero stress. Such a glass can still settle further, and a deposited film can be more porous, less pure or crystalline.", "atoms_in_a_cell": {"Pd": 80, "Si": 20}, "in_r²SCAN_without_spin": {"density_g_cm3": 10.2, "one_cell's_rough_bulk_modulus_GPa": 170, "states_at_the_Fermi_level_per_eV_and_atom": 0.42, "mean_Bader_charges_e": {"Pd": -0.27, "Si": 1.08}}}, "over_the_hops": {"on_Pd_sites": {"substitution_energy_eV": {"count": 4, "mean": {"r²SCAN": -1.46, "PBEsol": -1.54, "RPBE": -1.41}, "r²SCAN's_range": [-1.99, -0.64], "r²SCAN's_standard_error": 0.32, "methods'_agreement_beyond_0.05_eV": {"on_each_member's_sign": {"agree": 4, "disagree": 0}, "on_each_pair's_order": {"agree": 5, "disagree": 0, "too_close_to_tell": 1}}}, "binding_to_the_vacancy_eV": {"count": 3, "mean": {"r²SCAN": -0.01, "PBEsol": 0.02, "RPBE": -0.04}, "r²SCAN's_range": [-0.05, 0.07], "r²SCAN's_standard_error": 0.04, "methods'_agreement_beyond_0.05_eV": {"on_each_member's_sign": {"agree": 0, "disagree": 0, "too_close_to_tell": 3}, "on_each_pair's_order": {"agree": 2, "disagree": 0, "too_close_to_tell": 1}}}, "barrier_eV": {"count": 3, "mean": {"r²SCAN": 0.47, "PBEsol": 0.48, "RPBE": 0.44}, "r²SCAN's_range": [0.23, 0.66], "r²SCAN's_standard_error": 0.13, "methods'_agreement_beyond_0.05_eV": {"on_each_member's_sign": {"agree": 3, "disagree": 0}, "on_each_pair's_order": {"agree": 2, "disagree": 0, "too_close_to_tell": 1}}}, "activation_over_the_host's_own_atom_eV": {"count": 3, "mean": {"r²SCAN": 0.11, "PBEsol": 0.18, "RPBE": 0.12}, "r²SCAN's_range": [-0.17, 0.26], "r²SCAN's_standard_error": 0.14, "methods'_agreement_beyond_0.05_eV": {"on_each_member's_sign": {"agree": 3, "disagree": 0}, "on_each_pair's_order": {"agree": 2, "disagree": 0, "too_close_to_tell": 1}}}}}, "hops": [{"hop": 1, "cell": 1, "between_sites_of": "Pd", "no_barrier": "The guest hardly rests at its start, as its path rises by under 0.05 eV, on the band or in the single points.", "no_binding": "The pair falls from its start with hardly any barrier, so that is no resting place.", "substitution_energy_eV": {"r²SCAN": -1.97, "PBEsol": -2.11, "RPBE": -1.88}, "barrier_of_the_host's_own_atom_eV": {"r²SCAN": 0.18, "PBEsol": 0.19, "RPBE": 0.17}, "vacancy's_formation_energy_with_no_guest_eV": {"PBEsol": 1.27, "RPBE": 0.98}, "in_r²SCAN": {"with_no_vacancy": {"distance_from_the_site_Å": 0.1, "neighbours": {"Pd": {"count": 11, "shortest_Å": 2.67, "mean_Å": 2.86}, "Si": {"count": 1, "shortest_Å": 2.96, "mean_Å": 2.96}}, "charge_e": 1.88, "volume_Å³": 12.8, "moment_μB": 0.0}, "at_the_start": {"neighbours": {"Pd": {"count": 11, "shortest_Å": 2.66, "mean_Å": 2.97}, "Si": {"count": 2, "shortest_Å": 2.85, "mean_Å": 3.07}}, "charge_e": 1.87, "volume_Å³": 13.5, "moment_μB": 0.0, "atoms_near": "Pd -0.39 -2.53 -0.72; Pd -1.28 2.25 0.68; Pd 0.49 2.07 -1.64; Pd 0.87 -1.91 1.68; Pd -0.57 0.29 2.64; Pd -0.43 -0.46 -2.64; Si 2.74 -0.76 0.05; Pd -1.96 -1.92 1.50; Pd 2.34 0.02 -2.14; Si -1.97 2.06 -1.66; Pd 2.87 1.77 -0.08; Pd 1.13 2.63 1.89; Pd 2.58 0.22 2.28"}}}, {"hop": 2, "cell": 1, "between_sites_of": "Pd", "barrier_eV": {"r²SCAN": 0.66, "PBEsol": 0.64, "RPBE": 0.64}, "end_over_start_eV": {"r²SCAN": 0.51, "PBEsol": 0.6, "RPBE": 0.48}, "substitution_energy_eV": {"r²SCAN": -1.99, "PBEsol": -2.06, "RPBE": -1.9}, "binding_to_the_vacancy_eV": {"r²SCAN": 0.07, "PBEsol": 0.09, "RPBE": 0.03}, "activation_over_the_host's_own_atom_eV": {"r²SCAN": 0.26, "PBEsol": 0.44, "RPBE": 0.29}, "barrier_of_the_host's_own_atom_eV": {"r²SCAN": 0.32, "PBEsol": 0.11, "RPBE": 0.32}, "vacancy's_formation_energy_with_no_guest_eV": {"r²SCAN": 1.43, "PBEsol": 1.51, "RPBE": 1.29}, "log10_of_the_hop's_rate_per_s": {"100 °C": {"r²SCAN": 4.0, "PBEsol": 4.3, "RPBE": 4.2, "spread": 0.3}, "400 °C": {"r²SCAN": 8.2, "PBEsol": 8.4, "RPBE": 8.4, "spread": 0.2}}, "in_r²SCAN": {"with_no_vacancy": {"distance_from_the_site_Å": 0.1, "neighbours": {"Pd": {"count": 12, "shortest_Å": 2.62, "mean_Å": 2.87}, "Si": {"count": 2, "shortest_Å": 2.91, "mean_Å": 2.97}}, "charge_e": 1.87, "volume_Å³": 12.4, "moment_μB": 0.0}, "at_the_start": {"neighbours": {"Pd": {"count": 11, "shortest_Å": 2.62, "mean_Å": 2.91}, "Si": {"count": 2, "shortest_Å": 2.97, "mean_Å": 3.03}}, "charge_e": 1.89, "volume_Å³": 13.5, "moment_μB": 0.0, "atoms_near": "Pd -0.10 -1.87 1.83; Pd -1.39 2.21 -0.72; Pd 1.72 -0.25 -2.11; Pd 2.63 0.83 0.35; Pd 0.96 0.48 2.60; Pd -1.98 -2.10 -0.05; Pd 2.29 -1.78 0.28; Si -0.28 1.17 -2.72; Pd -2.35 -0.09 -1.95; Si 0.40 -3.04 -0.37; Pd -0.41 -1.98 -2.42; Pd 1.01 2.79 1.08; Pd 1.43 2.38 -1.53"}, "at_the_top": {"neighbours": {"Pd": {"count": 9, "shortest_Å": 2.56, "mean_Å": 2.98}, "Si": {"count": 2, "shortest_Å": 3.0, "mean_Å": 3.0}}, "charge_e": 1.88, "volume_Å³": 14.4, "moment_μB": 0.0, "atoms_near": "Pd 0.98 -2.10 1.08; Pd -0.34 2.09 -1.62; Pd -0.97 -2.42 -0.80; Pd -0.98 -0.41 2.51; Pd 2.23 0.23 1.71; Pd -1.32 -0.28 -2.64; Si -2.56 1.17 -1.04; Si 0.72 2.06 2.06; Pd 2.13 2.60 0.30; Pd -1.51 2.48 1.85; Pd -3.27 -1.04 -0.84; Si 0.88 0.72 -3.36"}, "moving_most_across_the_top": "the guest", "at_the_end": {"neighbours": {"Pd": {"count": 9, "shortest_Å": 2.57, "mean_Å": 2.89}, "Si": {"count": 2, "shortest_Å": 2.85, "mean_Å": 3.01}}, "charge_e": 1.87, "volume_Å³": 14.0, "moment_μB": 0.0}, "jump_Å": 1.96, "neighbours_left_behind": 8, "other_atoms_that_moved_over_1_Å": [], "band": [[0.0, 0.0], [0.1, 0.01], [0.2, 0.07], [0.4, 0.24], [0.7, 0.48], [1.2, 0.71], [1.4, 0.72], [1.5, 0.71], [1.7, 0.67], [2.0, 0.63]], "moved_with_spin": false, "rise_in_the_cell's_pressure_from_start_to_top_GPa": -0.04, "estimated_change_at_a_relaxed_volume_eV": {"barrier": 0.0}}}, {"hop": 3, "cell": 2, "between_sites_of": "Pd", "barrier_eV": {"r²SCAN": 0.51, "PBEsol": 0.6, "RPBE": 0.48}, "end_over_start_eV": {"r²SCAN": -1.22, "PBEsol": -1.16, "RPBE": -1.22}, "substitution_energy_eV": {"r²SCAN": -1.24, "PBEsol": -1.26, "RPBE": -1.21}, "binding_to_the_vacancy_eV": {"r²SCAN": -0.04, "PBEsol": -0.04, "RPBE": -0.08}, "activation_over_the_host's_own_atom_eV": {"r²SCAN": 0.23, "PBEsol": 0.27, "RPBE": 0.24}, "barrier_of_the_host's_own_atom_eV": {"r²SCAN": 0.32, "PBEsol": 0.37, "RPBE": 0.31}, "vacancy's_formation_energy_with_no_guest_eV": {"r²SCAN": 1.72, "PBEsol": 1.92, "RPBE": 1.55}, "log10_of_the_hop's_rate_per_s": {"100 °C": {"r²SCAN": 6.0, "PBEsol": 4.7, "RPBE": 6.5, "spread": 1.8}, "400 °C": {"r²SCAN": 9.3, "PBEsol": 8.6, "RPBE": 9.6, "spread": 1.0}}, "in_r²SCAN": {"with_no_vacancy": {"distance_from_the_site_Å": 0.2, "neighbours": {"Pd": {"count": 10, "shortest_Å": 2.59, "mean_Å": 2.77}, "Si": {"count": 3, "shortest_Å": 2.81, "mean_Å": 2.89}}, "charge_e": 1.86, "volume_Å³": 11.8, "moment_μB": 0.0}, "at_the_start": {"neighbours": {"Pd": {"count": 9, "shortest_Å": 2.58, "mean_Å": 2.76}, "Si": {"count": 3, "shortest_Å": 2.8, "mean_Å": 2.91}}, "charge_e": 1.87, "volume_Å³": 12.5, "moment_μB": 0.0, "atoms_near": "Pd 0.38 0.63 -2.47; Pd -2.04 -0.45 -1.63; Pd -0.17 -1.18 2.39; Pd 2.01 -1.29 -1.25; Pd 0.56 2.46 1.11; Si 1.77 -1.95 0.97; Pd -1.87 2.09 -0.05; Pd -2.57 -0.73 1.03; Pd 2.46 1.36 -0.75; Si -1.53 1.13 2.24; Pd 2.20 0.30 1.95; Si 0.33 2.67 -1.27; Si -1.66 -2.89 1.21"}, "at_the_top": {"neighbours": {"Pd": {"count": 8, "shortest_Å": 2.51, "mean_Å": 2.83}, "Si": {"count": 3, "shortest_Å": 2.75, "mean_Å": 3.01}}, "charge_e": 1.84, "volume_Å³": 13.7, "moment_μB": 0.0, "atoms_near": "Pd -2.03 0.31 -1.44; Pd 0.61 1.53 -1.99; Pd 2.41 -0.36 -0.86; Pd -2.30 0.08 1.41; Pd 0.15 -0.26 2.72; Si 2.18 -0.86 1.44; Pd -1.36 2.60 0.08; Pd 0.00 -0.99 -2.80; Si -1.40 -2.14 1.61; Si -1.03 1.93 2.43; Pd 2.77 2.25 -0.29"}, "moving_most_across_the_top": "the guest", "at_the_end": {"neighbours": {"Pd": {"count": 13, "shortest_Å": 2.67, "mean_Å": 2.93}, "Si": {"count": 1, "shortest_Å": 2.98, "mean_Å": 2.98}}, "charge_e": 1.88, "volume_Å³": 12.9, "moment_μB": 0.0}, "jump_Å": 2.69, "neighbours_left_behind": 7, "other_atoms_that_moved_over_1_Å": ["Si 1.7", "Pd 1.6", "Pd 1.2", "Pd 1.2", "Pd 1.1", "Pd 1.1"], "band": [[0.0, 0.0], [1.0, 0.61], [2.0, -0.15], [2.7, -0.8], [2.6, -1.02], [2.6, -1.16], [2.6, -1.32], [2.7, -1.45]], "moved_with_spin": false, "rise_in_the_cell's_pressure_from_start_to_top_GPa": 0.22, "estimated_change_at_a_relaxed_volume_eV": {"barrier": -0.01}}, "notes_on_the_results": {"doubts": ["At the end, a host atom lies over 1 Å from its place in the hop of the host's own atom."]}}, {"hop": 4, "cell": 3, "between_sites_of": "Pd", "barrier_eV": {"r²SCAN": 0.23, "PBEsol": 0.21, "RPBE": 0.21}, "end_over_start_eV": {"r²SCAN": -0.98, "PBEsol": -1.02, "RPBE": -0.84}, "substitution_energy_eV": {"r²SCAN": -0.64, "PBEsol": -0.72, "RPBE": -0.65}, "binding_to_the_vacancy_eV": {"r²SCAN": -0.05, "PBEsol": 0.01, "RPBE": -0.06}, "activation_over_the_host's_own_atom_eV": {"r²SCAN": -0.17, "PBEsol": -0.16, "RPBE": -0.17}, "barrier_of_the_host's_own_atom_eV": {"r²SCAN": 0.45, "PBEsol": 0.36, "RPBE": 0.44}, "vacancy's_formation_energy_with_no_guest_eV": {"r²SCAN": 1.2, "PBEsol": 1.44, "RPBE": 1.07}, "log10_of_the_hop's_rate_per_s": {"100 °C": {"r²SCAN": 9.8, "PBEsol": 10.1, "RPBE": 10.1, "spread": 0.3}, "400 °C": {"r²SCAN": 11.4, "PBEsol": 11.6, "RPBE": 11.6, "spread": 0.2}}, "in_r²SCAN": {"with_no_vacancy": {"distance_from_the_site_Å": 0.2, "neighbours": {"Pd": {"count": 10, "shortest_Å": 2.67, "mean_Å": 2.85}, "Si": {"count": 3, "shortest_Å": 2.81, "mean_Å": 2.84}}, "charge_e": 1.8, "volume_Å³": 12.2, "moment_μB": 0.0}, "at_the_start": {"neighbours": {"Pd": {"count": 9, "shortest_Å": 2.67, "mean_Å": 2.84}, "Si": {"count": 3, "shortest_Å": 2.82, "mean_Å": 2.85}}, "charge_e": 1.83, "volume_Å³": 13.3, "moment_μB": 0.0, "atoms_near": "Pd 2.34 0.74 -1.04; Pd 0.22 2.65 -0.54; Pd -0.13 -0.94 2.54; Pd 0.48 -0.84 -2.60; Pd -2.15 -0.88 -1.58; Si -2.28 -0.10 1.66; Pd 1.97 1.22 1.61; Si -0.68 1.26 -2.48; Si 1.99 -1.33 1.61; Pd -0.80 2.01 1.94; Pd -2.37 1.71 -0.44; Pd 2.34 -2.08 -0.75"}, "at_the_top": {"neighbours": {"Pd": {"count": 10, "shortest_Å": 2.63, "mean_Å": 2.99}, "Si": {"count": 3, "shortest_Å": 2.81, "mean_Å": 2.86}}, "charge_e": 1.85, "volume_Å³": 13.7, "moment_μB": 0.0, "atoms_near": "Pd 0.03 -0.07 2.63; Pd -2.14 -0.28 -1.57; Pd 0.54 -0.15 -2.65; Si 2.20 -0.50 1.68; Si -2.12 0.75 1.73; Pd 2.32 1.39 -0.97; Pd 2.42 -1.37 -0.71; Si -0.45 1.98 -2.11; Pd -2.01 -1.67 1.49; Pd -2.18 2.28 -0.29; Pd 2.02 1.95 1.69; Pd 0.74 -2.58 1.89; Pd 0.35 3.38 -0.36"}, "moving_most_across_the_top": "the guest", "at_the_end": {"neighbours": {"Pd": {"count": 10, "shortest_Å": 2.7, "mean_Å": 2.88}, "Si": {"count": 3, "shortest_Å": 2.97, "mean_Å": 2.98}}, "charge_e": 1.91, "volume_Å³": 12.8, "moment_μB": 0.0}, "jump_Å": 2.47, "neighbours_left_behind": 7, "other_atoms_that_moved_over_1_Å": [], "band": [[0.0, 0.0], [0.3, 0.12], [0.7, 0.24], [1.4, -0.08], [2.0, -0.61], [2.3, -0.85], [2.5, -0.94]], "moved_with_spin": false, "rise_in_the_cell's_pressure_from_start_to_top_GPa": -0.22, "estimated_change_at_a_relaxed_volume_eV": {"barrier": 0.0}}}], "run_times": ["r²SCAN relaxations and elastic bands in our DFT code, for a hop into a vacancy, 4 runs (99 atoms): 26 to 36 s each on one H200.", "searches for lower electronic states, and single points in r²SCAN, PBEsol and RPBE, in our DFT code, 4 runs (99 atoms): 2,471 to 2,570 s each on 16 vCPUs (AMD EPYC, Intel Xeon).", "a search for paths on the learned potential PET-MAD-S 1.6, 4 runs (99 atoms): 48 to 773 s each on 4 vCPUs (AMD EPYC, Intel Xeon).", "r²SCAN relaxations and elastic bands in our DFT code, for a hop into a vacancy, 4 runs (99 atoms): 31 to 58 s each on one H100.", "searches for lower electronic states, and single points in r²SCAN, PBEsol and RPBE, in our DFT code, 9 runs (99 to 100 atoms): 33 to 119 s each on one H100.", "r²SCAN relaxations in our DFT code, of a guest on the host's site, 4 runs (100 atoms): 167 to 301 s each on 8 vCPUs (AMD EPYC 9755).", "r²SCAN relaxation of an element's crystal in our DFT code, 2 runs (1 to 2 atoms): 9 to 15 s each on 8 vCPUs (AMD EPYC).", "PBEsol relaxation of an element's crystal in our DFT code, 2 runs (1 to 2 atoms): 9 to 10 s each on 8 vCPUs (AMD EPYC).", "RPBE relaxation of an element's crystal in our DFT code, 2 runs (1 to 2 atoms): 8 to 11 s each on 8 vCPUs (AMD EPYC).", "searches for lower electronic states, and single points in r²SCAN, PBEsol and RPBE, in our DFT code, 2 runs (100 atoms): 31 to 34 s each on one H200."]}